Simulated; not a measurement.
{"series": "The coherent twin boundary on (1 1 1) in zinc-blende InP, by free carriers", "what_changes": "the free carriers", "about": "These values are gathered from the members' own records, and the series may have further members that aren't given here. A pair of members is compared in the methods that have both. The methods disagree on it if two put it in opposite orders, each by more than any stated margin, and it's otherwise too close to tell if one is within that margin. Signs are counted likewise. A percentage is null where the mean size is within the margin. Agreement between methods doesn't show that they're right.", "quantities": [{"quantity": "the fault's energy, in mJ/m²", "methods_and_checks": [{"for": ["10×10²⁰ free electrons per cm³", "2×10²⁰ free electrons per cm³", "2×10²⁰ free holes per cm³", "10×10²⁰ free holes per cm³"], "about": "r²SCAN relaxed a member in the DFT code, with plane waves and PAW, and any other functional is a single point on that structure, scaled to its own volume but for HSE06 and TASK. The carriers have a uniform background of opposite charge in place of dopants, in the neutral crystal's lattice. The smearing weakens their binding, and a deep level can draw only on the carriers of this short cell. Against measured intrinsic, I2 and single Shockley faults in 20 semiconductors, the median error was 10% (6 mJ/m²) in r²SCAN, 11% in HSE06, 18% in PBEsol and 29% in LDA. r²SCAN missed by a factor of 1.7 to 4.6 in ZnO, where it was low, and in GaN, InN, BeO, ZnS and ZnSe, where it was high. Other stackings' energies weren't checked. The effect of strain or of carriers hasn't been checked against measurements."}, {"for": ["none"], "about": "r²SCAN relaxed a member in the DFT code, with plane waves and PAW, and any other functional is a single point on that structure, scaled to its own volume but for HSE06 and TASK. Against measured intrinsic, I2 and single Shockley faults in 20 semiconductors, the median error was 10% (6 mJ/m²) in r²SCAN, 11% in HSE06, 18% in PBEsol and 29% in LDA. r²SCAN missed by a factor of 1.7 to 4.6 in ZnO, where it was low, and in GaN, InN, BeO, ZnS and ZnSe, where it was high. Other stackings' energies weren't checked."}], "members": [{"member": "10×10²⁰ free electrons per cm³", "note": "In HSE06 the DFT code warned of excitonic_instability. That is a numerical caution on a cell with little or no gap, and not a finding.", "r2SCAN": 9.8, "HSE06": 8.4, "PBEsol": 9.8, "LDA": 9.2}, {"member": "2×10²⁰ free electrons per cm³", "note": "In HSE06 the DFT code warned of excitonic_instability. That is a numerical caution on a cell with little or no gap, and not a finding.", "r2SCAN": 10.5, "HSE06": 9.2, "PBEsol": 10.0, "LDA": 11.3}, {"member": "none", "r2SCAN": 9.4, "HSE06": 8.0, "PBEsol": 9.1, "LDA": 10.4}, {"member": "2×10²⁰ free holes per cm³", "note": "In HSE06 the DFT code warned of excitonic_instability. That is a numerical caution on a cell with little or no gap, and not a finding.", "r2SCAN": 9.4, "HSE06": 8.0, "PBEsol": 9.1, "LDA": 10.5}, {"member": "10×10²⁰ free holes per cm³", "note": "In HSE06 the DFT code warned of excitonic_instability. That is a numerical caution on a cell with little or no gap, and not a finding.", "r2SCAN": 9.8, "HSE06": 8.3, "PBEsol": 9.5, "LDA": 11.1}], "agreement": {"margin": 2.0, "all methods": {"on_each_member's_sign": {"agree": 5, "disagree": 0}, "on_each_pair's_order": {"agree": 0, "disagree": 0, "too_close_to_tell": 10}}, "HSE06 against r2SCAN": {"on_each_member's_sign": {"agree": 5, "disagree": 0}, "on_each_pair's_order": {"agree": 0, "disagree": 0, "too_close_to_tell": 10}, "mean_difference": -1.4, "mean_absolute_difference_as_percent_of_the_mean_size": 14.3, "mean_absolute_difference_in_changes_between_members_as_percent_of_their_mean_size": null}, "PBEsol against r2SCAN": {"on_each_member's_sign": {"agree": 5, "disagree": 0}, "on_each_pair's_order": {"agree": 0, "disagree": 0, "too_close_to_tell": 10}, "mean_difference": -0.28, "mean_absolute_difference_as_percent_of_the_mean_size": 2.9, "mean_absolute_difference_in_changes_between_members_as_percent_of_their_mean_size": null}, "LDA against r2SCAN": {"on_each_member's_sign": {"agree": 5, "disagree": 0}, "on_each_pair's_order": {"agree": 0, "disagree": 0, "too_close_to_tell": 10}, "mean_difference": 0.72, "mean_absolute_difference_as_percent_of_the_mean_size": 9.8, "mean_absolute_difference_in_changes_between_members_as_percent_of_their_mean_size": null}}}]}